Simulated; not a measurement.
{"formula": "Ag4Au5", "space_group": "I4/mmm", "property": "relaxed structure and formation energy", "method": {"name": "r²SCAN", "program": "dft", "known_error": "On alloys and other crystals with few anions or none in our tests, it missed measured formation enthalpies by 0.05 eV per atom and volumes by 1.5% on average. Its competing phases and elements may have used any of our builds. Put on one zero, their energies agreed within 0.13 meV per atom in nine of ten, but about one magnetic run in fifty ended in another state."}, "notes": ["A learned potential took the relaxation's first steps, and DFT finished it. No distortion of lower symmetry was looked for, except any that an order of spins or orbitals brings, so the crystal may be unstable against one.", "The values with spin–orbit coupling rest on a further run, with no atom moved. All the others leave it out.", "The hull is built from a list of measured and predicted phases of these elements, in the same method. Most of those were relaxed by a learned potential and then loosely by DFT, which in a few left the potential's cell as it was.", "In our tests the cohesive energies of 22 transition metals missed by 0.4 eV per atom on average, and a compound carries its elements' errors in proportion.", "The states at the Fermi level are averaged over about 0.1 eV.", "A label such as Au1 counts that element's sites, in the structure's order.", "The formation energy is relative to fcc Ag and fcc Au.", "Our list of phases has no other structure of this formula, so none was compared."], "values": {"formation_energy_eV_per_atom": -0.063, "energy_above_hull_meV_per_atom": 11, "cohesive_energy_eV_per_atom": 3.24, "band_gap_eV": 0.0, "states_at_fermi_level_per_eV_per_atom": 0.27, "unenhanced_sommerfeld_coefficient_mJ_per_K2_per_mol_of_atoms": 0.63, "density_g_per_cm3": 15.03, "volume_Å3_per_atom": 17.38, "magnetic_order": "none", "formation_energy_with_spin_orbit_eV_per_atom": -0.062, "band_gap_with_spin_orbit_eV": 0.0, "states_at_fermi_level_with_spin_orbit_per_eV_per_atom": 0.27, "dimensions_of_bonding": 3, "is_polar": false, "nearest_neighbours_Å": {"Ag–Ag": 2.89, "Au–Au": 2.89}, "neighbours": {"Ag": "5 Ag (4 at 2.89 and 1 at 2.90 Å) and 7 Au (6 at 2.91 and 1 at 2.93 Å) [cuboctahedron]", "Au1": "8 Au at 2.91 Å and 4 Ag at 2.93 Å [cuboctahedron]", "Au2": "6 Au (2 at 2.89, 2 at 2.91 and 2 at 2.93 Å) and 6 Ag at 2.91 Å [cuboctahedron]"}, "lowest_mixture_of_other_formulas": [{"formula": "Ag2Au3", "space_group": "P4/m", "share_of_atoms": 0.556, "formation_energy_eV_per_atom": -0.071, "structure_is_from": "OQMD"}, {"formula": "AgAu", "space_group": "P4/mmm", "share_of_atoms": 0.444, "formation_energy_eV_per_atom": -0.079, "structure_is_by_analogy": true}], "energy_above_that_mixture_meV_per_atom": 11}, "structure": {"cell": {"a": 8.755, "c": 4.082}, "sites": [["Ag", "8i", 0.3343, 0, 0], ["Au", "2a", 0, 0, 0], ["Au", "8h", 0.3325, 0.3325, 0]], "relaxed_in": "r²SCAN", "before_relaxation": {"source": "a calculated one from the Alexandria database", "space_group": "I4/mmm", "cell": {"a": 9.064, "c": 3.931}, "sites": [["Ag", "8i", 0.3342, 0, 0], ["Au", "2a", 0, 0, 0], ["Au", "8h", 0.3326, 0.3326, 0]]}}, "notes_on_the_results": {"notes": ["The relaxed crystal is itself among the listed phases, one from Alexandria.", "No lower state came from starting with parallel spins."]}, "run_times": {"relaxation_and_ground_state": ["The learned potential PET-MAD, first guess at the structure, which DFT may not use (9 atoms): 15 s on 4 vCPUs (AMD EPYC).", "r²SCAN single point, 5 runs (9 atoms): from 7 s (192 k-points, light settings) to 15 s (648 k-points) on 4 vCPUs (AMD EPYC), summing to 51 s.", "r²SCAN relaxation, 2 runs (9 atoms, 5 steps): 7 s (320 k-points) and 7 s (648 k-points) on 16 vCPUs (AMD EPYC).", "r²SCAN single point with band energies (9 atoms, 320 k-points, bands at 145 k-points): 10 s on 16 vCPUs (AMD EPYC).", "r²SCAN single point with density of states (9 atoms, 192 k-points, 1,536-point k-mesh for the density of states): 19 s on 4 vCPUs (AMD EPYC).", "r²SCAN+SOC single point with density of states (9 atoms, 192 k-points, 1,536-point k-mesh for the density of states): 26 s on 16 vCPUs (AMD EPYC).", "Together these used 19 vCPU-minutes."]}}